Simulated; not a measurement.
{"film": "amorphous Ga–Zn oxide (Ga:Zn = 5:1)", "defect": "an oxygen vacancy", "method": "Plane-wave PAW DFT in VASP 6.6.1, with the potentials In_d, Ga_d_GW, Zn, O and H, at 450 eV, in a periodic amorphous cell of about 72 metal atoms, made self-consistent at the one k-point (¼, ¼, ¼). Each run begins with a rough one in PBEsol, which in a charged cell gives a BRMIX warning, as it starts from neutral atoms. Every run is a single point at a structure that r²SCAN relaxed in our DFT code, in a cell that a learned potential had quenched. A defect's structure is a minimum from a search about one site. It needn't be the lowest there, nor its charge the stable one. The cell has one defect for about 100 O, and a uniform background cancels any charge. Its O are matched to the perfect film's by the least movement, which also names any vacant site, and a distance from the defect is from the nearest of that site and its H. The O K edge is the absorption of X-rays by one O's 1s electron, in the dipole approximation, as the mean of three polarisations. The cell is made self-consistent, without spin, with a whole 1s electron or half of one taken from that O and from the cell, in the meta-GGA r²SCAN or LAK. With that density held, the empty levels are found at four special k-points. A line's energy is its level, plus the cost in total energy of the whole hole in the same functional, plus one constant for each method, which puts crystalline ZnO's highest peak at 537.6 eV, the median of seven published spectra, which span 1.1 eV. Lines are Gaussians, 1 eV wide at half height, and there are no vibrations or excitations of a second electron. Everything is for 528 to 548 eV. The edge is where the cross-section first reaches 0.25 Mb, the mean energy is weighted by it, and a peak is a maximum that stands out by 3% of the highest. An initial-state shift is the depth of r²SCAN's 1s level with no hole, less the mean in the perfect cell. For that, the levels of the half of the atoms that lie furthest from the defect are aligned with the perfect cell's. The O is the hydroxyl's, or at a vacancy the one within 4 Å whose level the vacancy changes most, up or down. It's compared with the O at the same site of the perfect film. A film's spectrum would be the mean over all its O. In, Ga and Zn count as bonded to O within 2.65, 2.35 and 2.5 Å, and to H within 2.45, 2.2 and 2.25, and H to O within 1.3.", "film's_making": "The film is modelled by 8 cubic, periodic and stoichiometric cells of 174 atoms, with no surface and no hydrogen of their own. A learned potential cooled each from a melt, at 10 K/ps from 1,900 to 700 K, at no pressure. r²SCAN relaxed the cells to zero pressure, though a cube keeps a shear stress of about 1 GPa, and aged them: it put a vacancy (neutral, and +2) or a proton at each O, or a hydride beside each metal atom, relaxed, undid that and relaxed again, and kept any form that was over 0.04 eV lower with no O–O or metal–metal bond. A wider search can still find lower ones. A sputtered or ALD film isn't made so, and its structure may differ.", "known_errors": "At three sites in r²SCAN with a whole hole, a 3×3×3 mesh in place of the four k-points changed the cross-section by 1% on average, and moved the edge and peaks by at most 0.1 eV, though a faint peak can come or go. No larger cell was tried, and no second code has repeated a spectrum.", "lab_check": "Six measured peaks of crystalline β-Ga₂O₃, In₂O₃ and Mg(OH)₂ were compared with our nearest ones. On the scale that we had fixed beforehand, from the highest peaks of ZnO and MgO, r²SCAN's with a whole hole were 1.0 eV off on average, or 30% of the peaks' spacing, which misses our bar of 15%. That matched different peaks of MgO, so after seeing the spectra we set the scale here on ZnO alone. On it the miss is 0.5 eV (15%) with a whole hole in either functional, which is no fresh test. Half a hole does as well on the oxides, but gives no separate first peak in the hydroxide. The heights weren't checked, and we found no measured spectrum of a film like these or of a defect.", "series": "O K edges: oxygen vacancies in amorphous Ga–Zn oxide (Ga:Zn = 5:1)", "cell": {"name": "cell 1, site 122", "atoms_with_no_defect": "Ga60 Zn12 O102", "side_Å": 12.77, "film's_density_g/cm³": 5.2}, "charge": "0", "metals_about_the_vacant_site_in_the_perfect_film": "Ga2Zn2", "atoms_within_4_Å_of_the_defect_or_described_below,_by_their_numbers_in_this_cell,_xyz_in_Å": "the vacant site: 0.00 0.00 0.00; Ga 26: -1.40 -0.09 -0.62; Ga 0: 0.28 -0.90 1.47; Zn 64: 0.86 2.35 0.35; Zn 61: 0.92 -0.02 -2.47; O 134: 1.70 1.48 -1.39; O 90: -1.91 1.66 -0.97; O 141: -1.13 -0.54 -2.44; O 111: -1.43 -0.63 2.40; O 158: 2.75 -0.30 0.98; O 77: -0.46 2.34 1.85; O 143: -2.93 -1.18 -0.16; O 97: 1.84 -1.66 -2.06; O 138: 1.03 -0.11 3.14; Ga 14: -1.64 1.18 2.63; O 116: 0.82 -2.50 2.37; Zn 71: 3.39 1.01 -0.41; Ga 39: -2.82 -1.55 1.65; O 102: 2.46 2.26 1.50; O 130: 0.06 3.60 -0.84; Ga 7: 2.65 0.72 2.60; O 160: 0.50 -3.81 0.15; Ga 15: -1.17 3.01 -2.17; Ga 22: 1.44 -3.40 -1.47", "O": "atom 158", "is": "the most changed O within 4 Å", "neighbours_(and_how_many_O_each_metal_has)": "Ga at 1.91 Å (5 O), Ga at 1.92 Å (5 O), Zn at 2.02 Å (5 O)", "from_the_defect_Å": 2.94, "in_the_perfect_film": "Ga at 1.95 Å (5 O), Ga at 1.97 Å (5 O), Ga at 2.09 Å (5 O), Zn at 2.21 Å (5 O)", "moved_from_there_Å": 0.24, "initial-state_shift_in_r²SCAN_eV": -0.2, "of_which_the_change_from_the_perfect_film_eV": -0.3, "absorption_in_the_perfect_film": {"cross-section_in_Mb_at_every_0.5_eV_from_528_eV": {"r²SCAN, whole hole": "0.00 0.00 0.00 0.00 0.00 0.00 0.00 0.01 0.06 0.24 0.64 1.09 1.18 1.09 1.04 0.95 0.81 0.68 0.58 0.58 0.59 0.59 0.58 0.67 0.83 0.81 0.70 0.67 0.69 0.68 0.58 0.50 0.47 0.41 0.34 0.31 0.28 0.25 0.26 0.27 0.26", "r²SCAN, half a hole": "0.00 0.00 0.00 0.00 0.00 0.00 0.01 0.04 0.10 0.25 0.56 0.92 1.01 1.01 1.11 1.11 1.00 0.86 0.74 0.70 0.69 0.63 0.65 0.83 0.97 0.92 0.87 0.89 0.95 0.88 0.74 0.67 0.62 0.52 0.46 0.40 0.35 0.32 0.32 0.32 0.30", "LAK, whole hole": "0.00 0.00 0.00 0.00 0.00 0.00 0.00 0.02 0.08 0.29 0.70 1.05 1.08 1.01 0.97 0.90 0.79 0.66 0.57 0.58 0.58 0.57 0.55 0.65 0.79 0.77 0.65 0.63 0.66 0.67 0.58 0.50 0.47 0.41 0.33 0.31 0.28 0.25 0.25 0.27 0.26"}, "peaks_in_eV_(and_Mb)": {"r²SCAN, whole hole": "533.8 (1.20), 540.2 (0.85)", "r²SCAN, half a hole": "535.2 (1.13), 540.0 (0.97), 542.0 (0.95)", "LAK, whole hole": "533.7 (1.10), 540.2 (0.81), 542.3 (0.68)"}, "edge_eV": {"r²SCAN, whole hole": 532.52, "r²SCAN, half a hole": 532.5, "LAK, whole hole": 532.44}, "mean_energy_eV": {"r²SCAN, whole hole": 538.76, "r²SCAN, half a hole": 539.17, "LAK, whole hole": 538.77}}, "absorption_with_the_defect": {"cross-section_in_Mb_at_every_0.5_eV_from_528_eV": {"r²SCAN, whole hole": "0.00 0.00 0.00 0.00 0.00 0.00 0.02 0.11 0.25 0.38 0.54 0.73 0.94 1.13 1.17 1.04 0.76 0.57 0.55 0.57 0.60 0.60 0.58 0.63 0.64 0.55 0.56 0.68 0.75 0.69 0.57 0.50 0.45 0.40 0.38 0.36 0.34 0.35 0.35 0.35 0.33", "r²SCAN, half a hole": "0.00 0.00 0.00 0.00 0.00 0.02 0.10 0.22 0.27 0.34 0.48 0.62 0.77 1.02 1.25 1.23 0.97 0.75 0.68 0.70 0.71 0.68 0.72 0.76 0.65 0.58 0.66 0.87 0.98 0.89 0.74 0.64 0.56 0.52 0.47 0.44 0.42 0.41 0.42 0.43 0.39", "LAK, whole hole": "0.00 0.00 0.00 0.00 0.00 0.00 0.03 0.13 0.28 0.41 0.57 0.74 0.92 1.05 1.09 0.96 0.71 0.56 0.56 0.58 0.58 0.57 0.57 0.60 0.60 0.51 0.51 0.63 0.72 0.67 0.57 0.51 0.45 0.40 0.38 0.35 0.33 0.34 0.34 0.35 0.33"}, "peaks_in_eV_(and_Mb)": {"r²SCAN, whole hole": "534.9 (1.18), 539.8 (0.65), 542.0 (0.75)", "r²SCAN, half a hole": "535.2 (1.28), 539.4 (0.76), 542.0 (0.98)", "LAK, whole hole": "534.9 (1.09), 539.7 (0.62), 542.1 (0.72)"}, "edge_eV": {"r²SCAN, whole hole": 531.99, "r²SCAN, half a hole": 531.68, "LAK, whole hole": 531.89}, "mean_energy_eV": {"r²SCAN, whole hole": 538.9, "r²SCAN, half a hole": 539.21, "LAK, whole hole": 538.89}}, "change_from_the_perfect_film_eV": {"edge": {"r²SCAN, whole hole": -0.54, "r²SCAN, half a hole": -0.81, "LAK, whole hole": -0.54}, "mean energy": {"r²SCAN, whole hole": 0.14, "r²SCAN, half a hole": 0.03, "LAK, whole hole": 0.11}}, "run_times": ["r²SCAN ground state, with core levels and field gradients, in VASP, 2 runs (173 to 174 atoms): 551 to 764 s each on 16 vCPUs (AMD EPYC, Intel Xeon).", "r²SCAN single point with a core hole, and its absorption at that density, in VASP, 2 runs (173 to 174 atoms): 1,527 to 2,650 s each on 16 vCPUs (AMD EPYC, Intel Xeon).", "r²SCAN single point with half a core hole, and its absorption at that density, in VASP, 2 runs (173 to 174 atoms): 1,703 to 1,980 s each on 16 vCPUs (AMD EPYC, Intel Xeon).", "LAK single point with a core hole, and its absorption at that density, in VASP, 2 runs (173 to 174 atoms): 1,453 to 1,871 s each on 16 vCPUs (AMD EPYC, Intel Xeon).", "LAK ground state, with core levels and field gradients, in VASP, 2 runs (173 to 174 atoms): 542 to 617 s each on 16 vCPUs (Intel Xeon)."]}